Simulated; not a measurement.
{"formula": "Ga2SiS", "space_group": "I-42d", "property": "point defect", "of": {"defect": "B on Si's site"}, "method": {"name": "r²SCAN supercell at one k-point, searched from several starting structures in PBEsol, corrected for its size, and set against HSE06's band edges", "program": "VASP 6.6.1, with our DFT code for the band edges and the permittivity, and pydefect 0.10.1 for the correction", "known_error": "Twenty-four acceptors' levels were 0.26 eV from measured ones on average, and mostly too deep; formation energies were 0.5 eV off for Schottky and Frenkel pairs, nearly all in halides, and a like calculation of neutral oxygen vacancies was 0.8 eV off."}, "notes": ["Charges from +1 to −1 were calculated, in a supercell of 48 atoms whose images lie 10.4 Å apart. There, at one mean-value k-point, away from Γ, VASP relaxed seven defect structures with PBEsol, and then, with r²SCAN, the best at each charge that the defect held. A relaxation stops, often at its first step in the second functional, once it is predicted to gain under 4 meV more in the first or 8 meV in the second, and that gain is counted. One that runs out of steps may have up to 50 meV left. The size correction (after Kumagai and Oba) uses a static permittivity of 13.5 to 14.8 by axis.", "Only the nearest neighbours are listed, so longer bonds may be left out.", "The remaining notes are on the crystal's structure and ground state.", "The gap in r²SCAN is typically 20 to 30% too narrow, by our tests."], "caution": "Some of these results are doubtful; see the notes after them.", "values": {"host_band_gap_eV": 2.12, "stable_charges": [0, -1], "transition_levels": [{"charges": "0/-1", "above_valence_band_eV": 0.04, "below_conduction_band_eV": 2.07, "kind": "shallow acceptor"}], "formation_energy_with_fermi_level_at_valence_band_top_eV": {"0": 1.65, "-1": 1.7}, "formation_energy_with_fermi_level_in_mid_gap_eV": 0.64, "growth_for_these_energies": {"favours_the_defect": "most", "chemical_potentials_from_elements_at_0_K_eV": {"B": -0.1, "Si": 0.0}, "in_equilibrium_with": ["the phases into which the crystal would decompose, in its place", "elemental Ga", "elemental Si", "solid GaS from the Materials Project", "solid B₆S from our own calculations"]}}, "structure": {"cell": {"a": 5.536, "c": 11.236}, "sites": [["Ga", "8d", 0.2392, 0.25, 0.125], ["Si", "4a", 0, 0, 0], ["S", "4b", 0, 0, 0.5]], "relaxed_in": "r²SCAN", "starting_structure": "a calculated one from the Alexandria database"}, "ground_state": {"method": "r²SCAN", "program": "our DFT code", "energy_above_hull_meV_per_atom": 51, "magnetic_order": "none"}, "notes_on_the_results": {"notes": ["Aligned by the mean electrostatic potential, HSE06's valence-band top lies 0.23 eV below r²SCAN's, and its conduction-band bottom 0.19 eV above r²SCAN's, whose gap is 1.70 eV with the supercell's settings. Unless it is said below, a deep level stays put while those edges move, so its depth changes by that edge's shift.", "The level (0/−1) is shallow: no deeper state of its hole was found by a search that began in PBEsol, and a hydrogen-like model with a calculated band mass of 0.63 free-electron masses binds it by roughly 0.044 eV.", "At a charge of −1, it has 4 Ga at 2.07 Å, where Si had 4 Ga at 2.38 Å.", "These energies put the crystal 51 meV per atom above its competing phases of other formulas, so it is taken as level with them, which narrows the chemical potentials' range or fixes them.", "With the Fermi level less than 0.42 eV below the conduction-band bottom its energy is below zero, so it would form until it had pushed the Fermi level back. No growth is in equilibrium with so unstable a crystal. Its own atoms' chemical potentials are on average 0.05 eV higher than those that are used, and one element's may be many times that, which would shift the formation energies, but not the levels."]}, "run_times": {"this_property": ["Our DFT code, r²SCAN single point (8 atoms, 75 k-points): 6 s on 4 vCPUs (AMD EPYC).", "Our DFT code, HSE06 single point with band energies (8 atoms, 75 k-points, bands at 2 k-points): 42 s on 16 vCPUs (AMD EPYC).", "Our DFT code, r²SCAN single point with band energies (8 atoms, 147 k-points, bands at 4 k-points): 6 s on 4 vCPUs (Intel Xeon 6975P-C).", "Our DFT code, r²SCAN DFPT Γ-point phonons, permittivity and Born charges with their ground state (8 atoms, 5×5×5 k-mesh, 9×9×9 k-mesh for the density and further k-points of its own for the field's response): 46 s on 16 vCPUs (AMD EPYC).", "pydefect, finite-size charge corrections, 6 runs: 2 s each on 4 vCPUs (Intel Xeon), summing to 12 s.", "Its runs, timed or not, include those on the perfect crystal, and any on an element, but not those behind its hull of competing phases."]}}